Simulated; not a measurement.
{"formula": "Ca2SiB2O7", "space_group": "P-42_1m", "property": "piezoelectric response", "method": {"name": "r²SCAN, from the Berry phases and stresses of strained cells, the Born charges and the vibrations at Γ, at 0 K", "program": "dft", "known_error": "In our tests of r²SCAN on three crystals like wurtzite, d₃₃ was 2 to 20% from the measured one, and a soft crystal's coefficients, or those whose electrons' and atoms' parts largely cancel, can be much further off."}, "notes": ["The coefficients are the independent ones of one domain, in Voigt's notation, with x along a and y in the plane of a and b. e is for a held strain, and d for a free crystal.", "The remaining notes are on the crystal's structure and ground state.", "The gap in r²SCAN is typically 20 to 30% too narrow, by our tests."], "values": {"largest_longitudinal_e_C_per_m2": 0.18, "largest_longitudinal_d_pC_per_N": 1.0, "largest_shear_d_pC_per_N": 2.0, "size_of_hydrostatic_d_pC_per_N": 0.0, "largest_longitudinal_g_mV_m_per_N": 13.2, "largest_thickness_coupling_k2_percent": 0.2, "largest_shear_thickness_coupling_k2_percent": 0.4, "largest_clamped_film_e31f_C_per_m2": 0.18, "largest_harvesting_figure_GPa": 0.4, "e_C_per_m2": {"e14": 0.16, "e36": 0.15}, "d_pC_per_N": {"d14": 2.0, "d36": 1.4}, "elastic_constants_GPa": {"C11": 315, "C12": 107, "C13": 78.5, "C33": 254, "C44": 78.9, "C66": 113}}, "structure": {"cell": {"a": 7.103, "c": 4.806}, "sites": [["Ca", "4e", 0.1604, 0.6604, 0.4895], ["Si", "2a", 0, 0, 0], ["B", "4e", 0.3671, 0.8671, 0.038], ["O", "2c", 0, 0.5, 0.8414], ["O", "4e", 0.3559, 0.8559, 0.7513], ["O", "8f", 0.0788, 0.1764, 0.8132]], "relaxed_in": "r²SCAN", "starting_structure": "a measured one from the Crystallography Open Database"}, "ground_state": {"method": "r²SCAN", "program": "dft", "energy_above_hull_meV_per_atom": 0, "magnetic_order": "none"}, "notes_on_the_results": {"notes": ["The longitudinal e is largest in size along (x, y, z) = (0.58, 0.58, 0.58), at +0.18 C/m². Of that, +0.09 comes from the electrons with the atoms held, and +0.09 from the atoms' shifts, to which the vibration at 871 cm⁻¹ (73% O and 21% Si, by kinetic energy) gives +0.08.", "A plate's most nearly longitudinal thickness vibration has a coupling k² of up to 0.2%, with the plate's normal along (x, y, z) = (0.54, 0.54, 0.65). Along it, the static permittivity with the cell held is 8.6, and the stiffness against stretching is 269 GPa. A shear thickness vibration's k² is up to 0.4%, with the normal along the lattice's [110].", "In a film that its substrate holds in the plane, the transverse coefficient e₃₁,f, which is the charge on its faces for a stretch in the plane, is up to 0.18 C/m² in size, with the film's normal along (x, y, z) = (0.40, 0.81, 0.43). The harvesting figure e₃₁,f²/ε is up to 0.4 GPa, with the normal along (x, y, z) = (0.35, 0.35, 0.87), where the film's relative permittivity is 8.0.", "In size, the largest longitudinal d is 1.0 pC/N, along (x, y, z) = (0.58, 0.58, 0.58). The largest voltage coefficient g of a plate with electrodes on its faces, which is d over the free crystal's permittivity, both along its normal, is 13.2 mV m/N, along (x, y, z) = (0.56, 0.56, 0.61). The largest shear coefficient of any cut is 2.0 pC/N in size, with the field along a, and the shear in the plane normal to the field. The crystal isn't polar, so an equal pressure on all sides gives no polarisation."]}, "run_times": {"this_property": ["r²SCAN DFPT Γ-point phonons, permittivity and Born charges with their ground state (24 atoms, 48 k-points): 2.5 min on 16 vCPUs (AMD EPYC).", "r²SCAN single point with Berry-phase polarisation, 5 runs (24 atoms, 80 k-points): 23 to 68 s each on 4 vCPUs, summing to 3.7 min.", "Together these used 55 vCPU-minutes."]}}